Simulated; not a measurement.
{"formula": "NaGdRhH6", "space_group": "F-43m", "property": "magnetic ground state among collinear orders", "method": {"name": "r²SCAN", "program": "dft", "known_error": "On compounds whose moments are Gd's in our tests, it told rightly whether a magnet has a net moment or is an antiferromagnet in 74 of 88, and gave a net moment to 14 of the 68 antiferromagnets. Its competing phases and elements may have used any of our builds. Put on one zero, their energies agreed within 0.13 meV per atom in nine of ten, but about one magnetic run in fifty ended in another state."}, "notes": ["The moments are spins alone, and a site's is that within a sphere whose radius is about 0.4 of its atom's shortest bond.", "r²SCAN can choose the wrong magnetic order in a metal."], "caution": "Some of these results are doubtful; see the notes after them.", "values": {"magnetic_order": "antiferromagnetic", "kind_of_order_is_decided_in_this_method": false, "net_moment_μB_per_formula_unit": 0.0, "site_moments_μB": {"Gd": [6.92, -6.92]}, "list_of_orders": [{"order": "the ground state's order (spins opposed in 2/3 of the Gd–Gd pairs at 5.00 Å and none at 7.07 Å)", "energy_meV_per_magnetic_atom": -0.5}, {"order": "parallel spins", "energy_meV_per_magnetic_atom": 0}, {"order": "spins opposed in half of the Gd–Gd pairs at 5.00 Å and all at 7.07 Å", "energy_meV_per_magnetic_atom": 1.5}, {"order": "spins opposed in 2/3 of the Gd–Gd pairs at 5.00 Å and 1/3 at 7.07 Å", "energy_meV_per_magnetic_atom": 1.5}]}, "structure": {"cell": {"a": 7.068}, "sites": [["Na", "4a", 0, 0, 0], ["Gd", "4b", 0.5, 0.5, 0.5], ["Rh", "4c", 0.25, 0.25, 0.25], ["H", "24g", 0.01, 0.25, 0.25]], "relaxed_in": "r²SCAN", "starting_structure": "a calculated one, made by putting other elements into a structure from the Materials Project or the Crystallography Open Database and relaxing it with the learned potential PET-OMat"}, "ground_state": {"method": "r²SCAN", "program": "dft", "energy_above_hull_meV_per_atom": 2}, "notes_on_the_results": {"notes": ["By their coarse meshes of k-points, the list's energies can be several meV off.", "The magnetic order is undecided, since the lowest states are too close to rank with confidence. One of them has a net moment of 7.1 μB per formula unit, and the values are for another. Spins are opposed in 2/3 of the Gd–Gd pairs at 5.00 Å and in none at 7.07 Å. The spins form alternating (100) layers, 3.5 Å apart.", "This is the lowest state found from four collinear starts. The list's distances and energies, per Gd, are from rougher runs with fewer k-points, on the structure relaxed from parallel spins. With the full k-points, and relaxed only where that promised a gain, this state lies 2.0 meV per Gd below parallel spins. Relaxing this order promised next to no gain, so its structure is the one to which the parallel start relaxed."]}}